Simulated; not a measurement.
{"formula": "La4Pd3Zn", "space_group": "Pmm2", "property": "electric field gradients and quadrupole couplings", "method": {"name": "r²SCAN", "program": "our DFT code", "known_error": "In our tests on 74 crystals, 83 quadrupole couplings of various elements lay typically 10% from the measured ones, and within 25% four times in five, though small ones can be far off."}, "notes": ["The gradients are for atoms at rest. Vzz is the tensor's principal value of largest size. A coupling is the size of eQVzz/h, for the isotope's tabulated quadrupole moment Q (Stone, IAEA, INDC(NDS)-0833, 2021). A site's number counts its element's sites in the structure's order."], "caution": "Some of these results are doubtful; see the notes after them.", "values": {"sites": {"La1": {"Vzz_1e21_V_per_m2": -5.04, "asymmetry": 0.13, "Vzz_axis": "along b", "isotope": "139La", "quadrupole_coupling_size_MHz": 25.1, "highest_NQR_line_MHz": 5.38}, "La2": {"Vzz_1e21_V_per_m2": -4.01, "asymmetry": 0.25, "Vzz_axis": "along b", "isotope": "139La", "quadrupole_coupling_size_MHz": 20.0, "highest_NQR_line_MHz": 4.25}, "La3": {"Vzz_1e21_V_per_m2": 2.88, "asymmetry": 0.96, "Vzz_axis": "along c (towards a neighbouring Pd)", "isotope": "139La", "quadrupole_coupling_size_MHz": 14.4, "highest_NQR_line_MHz": 2.77}, "La4": {"Vzz_1e21_V_per_m2": 3.38, "asymmetry": 0.78, "Vzz_axis": "along c (towards a neighbouring Zn)", "isotope": "139La", "quadrupole_coupling_size_MHz": 16.8, "highest_NQR_line_MHz": 3.37}, "Pd1": {"Vzz_1e21_V_per_m2": -4.9, "asymmetry": 0.83, "isotope": "105Pd", "quadrupole_coupling_size_MHz": 78.2, "highest_NQR_line_MHz": 21.3}, "Pd2": {"Vzz_1e21_V_per_m2": -4.28, "asymmetry": 0.83, "isotope": "105Pd", "quadrupole_coupling_size_MHz": 68.3, "highest_NQR_line_MHz": 18.6}, "Pd3": {"Vzz_1e21_V_per_m2": 9.79, "asymmetry": 0.42, "isotope": "105Pd", "quadrupole_coupling_size_MHz": 156, "highest_NQR_line_MHz": 45.4}, "Zn": {"Vzz_1e21_V_per_m2": 3.43, "asymmetry": 0.04, "isotope": "67Zn", "quadrupole_coupling_size_MHz": 10.1, "highest_NQR_line_MHz": 3.04}}}, "structure": {"cell": {"a": 3.989, "b": 4.671, "c": 11.234}, "sites": [["La", "1a", 0, 0, 0], ["La", "1b", 0, 0.5, 0.281], ["La", "1c", 0.5, 0, 0.5065], ["La", "1d", 0.5, 0.5, 0.7677], ["Pd", "1a", 0, 0, 0.7224], ["Pd", "1b", 0, 0.5, 0.5507], ["Pd", "1c", 0.5, 0, 0.2106], ["Zn", "1d", 0.5, 0.5, 0.0661]], "relaxed_in": "r²SCAN", "starting_structure": "a calculated one from the Alexandria database"}, "ground_state": {"method": "r²SCAN", "program": "our DFT code", "energy_above_hull_meV_per_atom": 15, "magnetic_order": "none"}, "notes_on_the_results": {"notes": ["The gradient at Pd1, Pd2 and Pd3 is what is left of large parts that cancel. In our repeats of gradients over 0.3 × 10²¹ V/m² that passed our other checks, our DFT code's and VASP's sizes differed by over a quarter at 3 of 36 sites of Pd and 12 of 55 of Pt.", "At Pd1, Pd2, Pd3 and Zn, a coarser mesh of k-points may change the gradient by up to a quarter, or by 0.04 × 10²¹ V/m² where it is small.", "Where the asymmetry is near 1, Vzz's sign and axis say little."]}, "run_times": {"this_property": ["Our DFT code, r²SCAN single point with electric field gradients, 2 runs (8 atoms): 33 s (880 k-points) and 52 s (1,950 k-points) on 16 vCPUs (AMD EPYC)."]}}